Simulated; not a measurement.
{"formula": "CoSe2", "space_group": "Pa-3", "property": "sound speeds, the Debye temperature, and rough estimates of the thermal conductivity", "method": {"name": "Christoffel's equation for sound, starting from the crystal as relaxed in PBEsol", "program": "dft", "run_in": "PBEsol", "by_quantity": ["Debye temperature, longitudinal speed of sound, transverse speed of sound: PBEsol, from the elastic constants"], "in_general": "The elastic constants, from strained cells in the ground state's own method, give the speeds and the Debye temperature. Cahill's model gives the conductivity of a glass, and Slack's formula a rough one for the crystal, with no scattering calculated and the anharmonicity guessed from Poisson's ratio. In our test on 51 measured crystals, with r²SCAN's elastic constants, Slack's was typically off by a factor of 2.6, either way. The ground state's own program gives the stresses. Our own scripts fit the elastic constants to them, and apply the published formulas."}, "values": {"longitudinal_sound_speed_of_a_polycrystal_in_km/s": 5.57, "shear_sound_speed_of_a_polycrystal_in_km/s": 3.24, "Debye_mean_of_the_sound_speeds_in_km/s": 3.58, "highest_sound_speed_in_any_direction_in_km/s": 5.93, "lowest_sound_speed_in_any_direction_in_km/s": 2.97, "acoustic_impedance_of_a_polycrystal_in_MRayl": 42.6, "Debye_temperature_from_the_elastic_constants_in_K": 426, "least_lattice_thermal_conductivity_at_300_K_by_Cahill's_model_in_W/(m_K)": 0.95, "lattice_thermal_conductivity_at_300_K_by_Slack's_formula_in_W/(m_K)": null}, "structure": {"cell": {"a": 5.73}, "sites": [["Co", "4a", 0, 0, 0], ["Se", "8c", 0.3713, 0.3713, 0.3713]], "relaxed_in": "PBEsol", "starting_structure": "a measured one from the Crystallography Open Database"}, "notes_on_the_results": {"notes": ["Sound, from the elastic constants by the DFT code's PBEsol: in a polycrystal 5.57 km/s lengthwise and 3.24 in shear, from a bulk modulus of 130 GPa, a shear modulus of 80.6 GPa and a density of 7.66 g/cm³. Its acoustic impedance is 42.6 MRayl.", "The three waves' speeds in km/s are 5.93, 2.97 and 2.97 along a. Over all directions they range from 2.97 to 5.93.", "Debye temperature: 426 K, from a mean speed of 3.58 km/s, which is over the single crystal's directions and weights the slowest waves most.", "Cahill's model gives 0.95 W/(m K) at 300 K for the conductivity that its lattice would have as a glass, which is roughly the least that it could have.", "In PBEsol it is a metal, whose electrons carry and scatter heat, so Slack's estimate is left out."]}, "run_times": {"this_calculation": ["PBEsol relaxation in a fixed cell for the elastic constants, 2 runs (12 atoms, 12×12×12 k-mesh, 4 steps): 92 s to 4.8 min each on 16 vCPUs."]}}